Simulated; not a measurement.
{"formula": "NaPdUSe3", "space_group": "Cmcm", "property": "relaxed structure and formation energy", "method": {"name": "r²SCAN", "program": "dft", "known_error": "On compounds of Pa to Cm in our tests, with or without rVV10, it missed over 50 measured formation enthalpies by 0.07 to 0.08 eV per atom and 147 volumes by 2.2% on average. Its competing phases and elements may have used any of our builds. Put on one zero, their energies agreed within 0.13 meV per atom in nine of ten, but about one magnetic run in fifty ended in another state."}, "notes": ["A learned potential took the relaxation's first steps, and DFT finished it. No distortion of lower symmetry was looked for, except any that an order of spins or orbitals brings, so the crystal may be unstable against one.", "The values with spin–orbit coupling rest on a further run, with no atom moved and the spins started along c. All the others leave it out. With Pa to Cm we haven't tested the coupling's effect on the formation energy against measurement, and it can differ much between functionals and between programs.", "The hull is built from a list of measured and predicted phases of these elements, in the same method. Most of those were relaxed by a learned potential and then loosely by DFT, which in a few left the potential's cell as it was.", "In our tests the cohesive energies of 22 transition metals missed by 0.4 eV per atom on average, and a compound carries its elements' errors in proportion.", "In our tests the cohesive energies of Th to Cm missed by up to 1 eV per atom.", "A label such as Se1 counts that element's sites, in the structure's order.", "Our list of phases has no other structure of this formula, so none was compared.", "A partly filled 5f shell has several states in r²SCAN, and a calculation can end in one that is up to 0.1 eV per atom above the lowest, with another gap and another ranking of the magnetic orders.", "The moments on uranium are the spins alone, without the orbital moment, which opposes the spin and is usually as large or larger. The real moments on uranium, and their order, may be quite different, or they may vanish.", "Uranium has no stable isotope, so this crystal is radioactive.", "Its gap is called direct or indirect in the zone of the magnetic cell, which is twice as large as the crystal's primitive cell and folds its bands. r²SCAN puts the filled 5f levels of uranium too high and the empty ones too low, so the real gap may be much wider than r²SCAN's.", "r²SCAN can choose the wrong magnetic order, or give one to a crystal that really has none."], "caution": "Some of these results are doubtful; see the notes after them.", "values": {"formation_energy_eV_per_atom": -1.216, "energy_above_hull_meV_per_atom": 36, "cohesive_energy_eV_per_atom": 4.25, "band_gap_eV": 0.3, "gap_is_direct": false, "least_direct_gap_eV": 0.47, "density_g_per_cm3": 6.93, "volume_Å3_per_atom": 24.15, "magnetic_order": "antiferromagnetic", "kind_of_order_is_decided_in_this_method": true, "net_moment_μB_per_formula_unit": 0.0, "formation_energy_with_spin_orbit_eV_per_atom": -1.223, "band_gap_with_spin_orbit_eV": 0.29, "dimensions_of_bonding": 3, "is_polar": false, "nearest_neighbours_Å": {"Pd–Se": 2.51, "U–Se": 2.82, "Na–Se": 3.14}, "neighbours": {"Na": "8 Se (2 at 3.14, 4 at 3.22 and 2 at 3.58 Å) and 2 Pd at 3.49 Å", "Pd": "4 Se (2 at 2.51 and 2 at 2.55 Å) and 4 U at 3.36 Å [PdSe₄ tetrahedron]", "U": "6 Se (4 at 2.82 and 2 at 2.85 Å) and 4 Pd at 3.36 Å [USe₆ octahedron, angles 86 to 94°]", "Se1": "2 Pd at 2.55 Å (106° apart), 2 U at 2.85 Å and 2 Na at 3.14 Å", "Se2": "1 Pd at 2.51 Å, 2 U at 2.82 Å and 3 Na (2 at 3.22 and 1 at 3.58 Å)"}, "lowest_mixture_of_other_formulas": [{"formula": "Na2USe3", "space_group": "C2/m", "share_of_atoms": 0.5, "formation_energy_eV_per_atom": -1.569, "structure_is_by_analogy": true}, {"formula": "PdU2Se4", "space_group": "Fdd2", "share_of_atoms": 0.292, "formation_energy_eV_per_atom": -1.367, "structure_is_by_analogy": true}, {"formula": "Pd7Se4", "space_group": "P2_12_12", "share_of_atoms": 0.136, "formation_energy_eV_per_atom": -0.302, "structure_is_from": "the Materials Project"}, {"formula": "Pd17Se15", "space_group": "Pm-3m", "share_of_atoms": 0.072, "formation_energy_eV_per_atom": -0.375, "structure_is_from": "the Materials Project"}], "energy_above_that_mixture_meV_per_atom": 36}, "structure": {"cell": {"a": 4.07, "b": 13.524, "c": 10.53}, "sites": [["Na", "4c", 0, 0.2426, 0.25], ["Pd", "4c", 0, 0.5331, 0.25], ["U", "4a", 0, 0, 0], ["Se", "4c", 0, 0.9192, 0.25], ["Se", "8f", 0, 0.3618, 0.5539]], "relaxed_in": "r²SCAN", "before_relaxation": {"source": "a calculated one from the Alexandria database", "space_group": "Cmcm", "cell": {"a": 4.033, "b": 13.777, "c": 10.456}, "sites": [["Na", "4c", 0, 0.237, 0.25], ["Pd", "4c", 0, 0.5327, 0.25], ["U", "4a", 0, 0, 0], ["Se", "4c", 0, 0.9187, 0.25], ["Se", "8f", 0, 0.3627, 0.5515]]}}, "notes_on_the_results": {"notes": ["Through its 8 Se, Na shares faces with 2 Na, edges with 4 Na, 3 Pd and 6 U, and corners with 4 Pd and 4 U. Through its 4 Se, Pd shares edges with 3 Na and 4 U, and corners with 4 Na and 2 Pd (Pd–Se–Pd 106°). Through its 6 Se, U shares edges with 6 Na, 4 Pd and 2 U, and corners with 4 Na and 2 U (U–Se–U 135°).", "The formation energy is relative to bcc Na, fcc Pd (ferromagnetic in r²SCAN, unlike the real metal; the moments lower that metal by about 10 meV per Pd atom), α-U and trigonal Se.", "Spin–orbit coupling changes the gap by at most a third, and on average narrows the direct gaps by under a third of the least one, so the bands are taken not to be inverted by it. Its band edges weren't searched for again with spin–orbit coupling, so its gap with that may be too wide."]}, "run_times": {"relaxation_and_ground_state": ["The learned potential PET-OMat, first guess at the structure, which DFT may not use (12 atoms): 14 s on 4 vCPUs (Intel Xeon).", "r²SCAN single point, 3 runs (12 atoms, spin-polarised): from 79 s (48 k-points) to 2.0 min (108 k-points, light settings) on 4 vCPUs (Intel Xeon), summing to 5.3 min.", "r²SCAN single point, 9 runs (spin-polarised): from 34 s (12 atoms, 120 k-points, light settings) to 2.0 min (24 atoms, 54 k-points, light settings) on 16 vCPUs (Intel Xeon), summing to 12 min.", "r²SCAN relaxation, 3 runs (spin-polarised): from 4.1 min (12 atoms, 144 k-points, 7 steps) to 22 min (24 atoms, 40 k-points, 8 steps) on 16 vCPUs (Intel Xeon), summing to 33 min.", "r²SCAN single point (12 atoms, 120 k-points, light settings): 24 s on 4 vCPUs (Intel Xeon).", "r²SCAN single point, 5 runs (24 atoms, spin-polarised): from 67 s to 4.2 min (both of those: 72 k-points, light settings) on 16 vCPUs (Intel Xeon), summing to 13 min.", "r²SCAN single point with band energies, 4 runs (24 atoms, spin-polarised): from 42 s (20 k-points, bands at 14 k-points) to 6.2 min (96 k-points, bands at 110 k-points) on 16 vCPUs (Intel Xeon), summing to 11 min.", "r²SCAN+SOC single point with band energies (24 atoms, 20 k-points, bands at 14 k-points): 2.0 min on 16 vCPUs (Intel Xeon).", "Together these used 19 vCPU-hours."]}}